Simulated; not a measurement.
{"formula": "ScPtZn11", "space_group": "C2/m", "property": "Bader charges", "method": {"name": "r²SCAN, with Bader's analysis of the density", "program": "our DFT code", "known_error": "In our tests on over 100 crystals, our DFT code's and VASP's mean charges of an element differed by 0.01 e in the median, and by about 0.3 e at most, in perchlorates, where our DFT code's match a calculation with all the electrons."}, "notes": ["Sites are numbered by element in the order of the structure's list, and are given only where an element's atoms differ by 0.05 e or more.", "A Bader charge is not an oxidation state: in a salt it's usually smaller, and in an alloy it also counts how the atoms share the space.", "Our own script averages the atoms' charges, and gives any maximum of the density on a bond between two like atoms of a non-metal or metalloid to those atoms.", "Electrons between the atoms, as in an electride, count as an atom's unless the density has a maximum there.", "The values leave out spin–orbit coupling."], "values": {"mean_charges_e": {"Sc": 1.56, "Pt": -1.31, "Zn": -0.02}, "charges_of_unlike_sites_e": {"Zn1": 0.14, "Zn2": -0.17, "Zn3": -0.06, "Zn4": 0.05}, "mean_basin_volumes_Å3": {"Sc": 12.6, "Pt": 21.1, "Zn": 14.5}}, "structure": {"cell": {"a": 5.073, "b": 12.389, "c": 6.63, "beta": 111.74}, "sites": [["Sc", "2a", 0, 0, 0], ["Pt", "2c", 0, 0, 0.5], ["Zn", "2d", 0, 0.5, 0.5], ["Zn", "4e", 0.25, 0.25, 0], ["Zn", "8j", 0.1011, 0.3928, 0.21], ["Zn", "8j", 0.1663, 0.1753, 0.351]], "relaxed_in": "r²SCAN", "starting_structure": "a calculated one from the Alexandria database"}, "ground_state": {"method": "r²SCAN", "program": "our DFT code", "energy_above_hull_meV_per_atom": 25, "magnetic_order": "none"}, "run_times": {"this_property": ["Our DFT code, r²SCAN single point with Bader charges (13 atoms, 450 k-points): 28 s on 16 vCPUs (AMD EPYC)."]}}